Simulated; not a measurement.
{"series": "Core levels after adsorption of pyridine on bare HfO₂", "what_changes": "its form and face", "about": "These values are gathered from the members' own records, and the series may have further members that aren't given here. A pair of members is compared in the methods that have both. The methods disagree on it if two put it in opposite orders, each by more than any stated margin, and it's otherwise too close to tell if one is within that margin. Signs are counted likewise. A percentage is null where the mean size is within the margin. Agreement between methods doesn't show that they're right.", "quantities": [{"quantity": "N 1s binding energy from the clean face's vacuum level, in eV", "methods_and_checks": ["Plane-wave PAW DFT in VASP 6.6.1, as the difference of total energies with and without a core hole, corrected on a surface for the hole's periodic images. Each functional takes the same structure, which r²SCAN+rVV10 in our DFT code relaxed, mostly from a learned potential's proposal. Each element's binding energies are tied to one measured line, so the functionals' agreement on their size shows little, and it's their changes between members that test them. The runs have a frozen core, and on our test molecules r²SCAN's 2p shifts of Al, Si, P and S were on average 6 to 7% larger than all-electron PySCF's, by up to 0.6 eV, and some metals' were off by as large a share or more. A small shift whose initial- and final-state parts nearly cancel can be off by a larger one. A member with unlike atoms of an element gives the sort that its note names. Unless the quantity names an element, that atom can be of another element from one member to the next, as the one that binds comes first. Outside metals each face has its own zero, its vacuum level, so a change of binding energy between faces includes that of their potentials, and spectra wouldn't show it as it stands. Members can differ in their site and coverage, and their own records have the known errors."], "members": [{"member": "bare monoclinic HfO₂(-111)", "note": "1s of N in pyridine, bonded to 2 C, and to Hf of the surface; its sort is unchecked against measurements", "r²SCAN": 405.3, "HSE06": 405.41, "PBEsol": 405.35}, {"member": "bare monoclinic HfO₂(001)", "note": "1s of N in pyridine, bonded to 2 C, and to Hf of the surface; its sort is unchecked against measurements", "r²SCAN": 405.78, "HSE06": 405.87, "PBEsol": 405.81}], "agreement": {"margin": 0.1, "all methods": {"on_each_member's_sign": {"agree": 2, "disagree": 0}, "on_each_pair's_order": {"agree": 1, "disagree": 0}}, "HSE06 against r²SCAN": {"on_each_member's_sign": {"agree": 2, "disagree": 0}, "on_each_pair's_order": {"agree": 1, "disagree": 0}, "mean_difference": 0.1, "mean_absolute_difference_as_percent_of_the_mean_size": 0.0, "mean_absolute_difference_in_changes_between_members_as_percent_of_their_mean_size": 4.2}, "PBEsol against r²SCAN": {"on_each_member's_sign": {"agree": 2, "disagree": 0}, "on_each_pair's_order": {"agree": 1, "disagree": 0}, "mean_difference": 0.04, "mean_absolute_difference_as_percent_of_the_mean_size": 0.0, "mean_absolute_difference_in_changes_between_members_as_percent_of_their_mean_size": 4.2}}}, {"quantity": "shift from free pyridine's N bonded to 2 C, in eV", "methods_and_checks": ["Plane-wave PAW DFT in VASP 6.6.1, as the difference of total energies with and without a core hole, corrected on a surface for the hole's periodic images. Each functional takes the same structure, which r²SCAN+rVV10 in our DFT code relaxed, mostly from a learned potential's proposal. Each element's binding energies are tied to one measured line, so the functionals' agreement on their size shows little, and it's their changes between members that test them. The runs have a frozen core, and on our test molecules r²SCAN's 2p shifts of Al, Si, P and S were on average 6 to 7% larger than all-electron PySCF's, by up to 0.6 eV, and some metals' were off by as large a share or more. A small shift whose initial- and final-state parts nearly cancel can be off by a larger one. A member with unlike atoms of an element gives the sort that its note names. Unless the quantity names an element, that atom can be of another element from one member to the next, as the one that binds comes first. Outside metals each face has its own zero, its vacuum level, so a change of binding energy between faces includes that of their potentials, and spectra wouldn't show it as it stands. Members can differ in their site and coverage, and their own records have the known errors."], "members": [{"member": "bare monoclinic HfO₂(-111)", "note": "1s of N in pyridine, bonded to 2 C, and to Hf of the surface; counted from free pyridine's N bonded to 2 C; its sort is unchecked against measurements", "r²SCAN": 0.72, "HSE06": 0.79, "PBEsol": 0.67}, {"member": "bare monoclinic HfO₂(001)", "note": "1s of N in pyridine, bonded to 2 C, and to Hf of the surface; counted from free pyridine's N bonded to 2 C; its sort is unchecked against measurements", "r²SCAN": 1.2, "HSE06": 1.26, "PBEsol": 1.13}], "agreement": {"margin": 0.1, "all methods": {"on_each_member's_sign": {"agree": 2, "disagree": 0}, "on_each_pair's_order": {"agree": 1, "disagree": 0}}, "HSE06 against r²SCAN": {"on_each_member's_sign": {"agree": 2, "disagree": 0}, "on_each_pair's_order": {"agree": 1, "disagree": 0}, "mean_difference": 0.065, "mean_absolute_difference_as_percent_of_the_mean_size": 6.8, "mean_absolute_difference_in_changes_between_members_as_percent_of_their_mean_size": 2.1}, "PBEsol against r²SCAN": {"on_each_member's_sign": {"agree": 2, "disagree": 0}, "on_each_pair's_order": {"agree": 1, "disagree": 0}, "mean_difference": -0.06, "mean_absolute_difference_as_percent_of_the_mean_size": 6.2, "mean_absolute_difference_in_changes_between_members_as_percent_of_their_mean_size": 4.2}}}, {"quantity": "C 1s binding energy from the clean face's vacuum level, in eV", "methods_and_checks": ["Plane-wave PAW DFT in VASP 6.6.1, as the difference of total energies with and without a core hole, corrected on a surface for the hole's periodic images. Each functional takes the same structure, which r²SCAN+rVV10 in our DFT code relaxed, mostly from a learned potential's proposal. Each element's binding energies are tied to one measured line, so the functionals' agreement on their size shows little, and it's their changes between members that test them. The runs have a frozen core, and on our test molecules r²SCAN's 2p shifts of Al, Si, P and S were on average 6 to 7% larger than all-electron PySCF's, by up to 0.6 eV, and some metals' were off by as large a share or more. A small shift whose initial- and final-state parts nearly cancel can be off by a larger one. A member with unlike atoms of an element gives the sort that its note names. Unless the quantity names an element, that atom can be of another element from one member to the next, as the one that binds comes first. Outside metals each face has its own zero, its vacuum level, so a change of binding energy between faces includes that of their potentials, and spectra wouldn't show it as it stands. Members can differ in their site and coverage, and their own records have the known errors."], "members": [{"member": "bare monoclinic HfO₂(-111)", "note": "1s of C in pyridine, bonded to H, N and C; its sort is unchecked against measurements", "r²SCAN": 291.43, "HSE06": 291.55, "PBEsol": 291.4}, {"member": "bare monoclinic HfO₂(001)", "note": "1s of C in pyridine, bonded to H, N and C; its sort is unchecked against measurements", "r²SCAN": 291.77, "HSE06": 291.88, "PBEsol": 291.76}], "agreement": {"margin": 0.1, "all methods": {"on_each_member's_sign": {"agree": 2, "disagree": 0}, "on_each_pair's_order": {"agree": 1, "disagree": 0}}, "HSE06 against r²SCAN": {"on_each_member's_sign": {"agree": 2, "disagree": 0}, "on_each_pair's_order": {"agree": 1, "disagree": 0}, "mean_difference": 0.115, "mean_absolute_difference_as_percent_of_the_mean_size": 0.0, "mean_absolute_difference_in_changes_between_members_as_percent_of_their_mean_size": 2.9}, "PBEsol against r²SCAN": {"on_each_member's_sign": {"agree": 2, "disagree": 0}, "on_each_pair's_order": {"agree": 1, "disagree": 0}, "mean_difference": -0.02, "mean_absolute_difference_as_percent_of_the_mean_size": 0.0, "mean_absolute_difference_in_changes_between_members_as_percent_of_their_mean_size": 5.9}}}, {"quantity": "shift from free pyridine's C bonded to H, N and C, in eV", "methods_and_checks": ["Plane-wave PAW DFT in VASP 6.6.1, as the difference of total energies with and without a core hole, corrected on a surface for the hole's periodic images. Each functional takes the same structure, which r²SCAN+rVV10 in our DFT code relaxed, mostly from a learned potential's proposal. Each element's binding energies are tied to one measured line, so the functionals' agreement on their size shows little, and it's their changes between members that test them. The runs have a frozen core, and on our test molecules r²SCAN's 2p shifts of Al, Si, P and S were on average 6 to 7% larger than all-electron PySCF's, by up to 0.6 eV, and some metals' were off by as large a share or more. A small shift whose initial- and final-state parts nearly cancel can be off by a larger one. A member with unlike atoms of an element gives the sort that its note names. Unless the quantity names an element, that atom can be of another element from one member to the next, as the one that binds comes first. Outside metals each face has its own zero, its vacuum level, so a change of binding energy between faces includes that of their potentials, and spectra wouldn't show it as it stands. Members can differ in their site and coverage, and their own records have the known errors."], "members": [{"member": "bare monoclinic HfO₂(-111)", "note": "1s of C in pyridine, bonded to H, N and C; counted from free pyridine's C bonded to H, N and C; its sort is unchecked against measurements", "r²SCAN": 0.09, "HSE06": 0.15, "PBEsol": 0.01}, {"member": "bare monoclinic HfO₂(001)", "note": "1s of C in pyridine, bonded to H, N and C; counted from free pyridine's C bonded to H, N and C; its sort is unchecked against measurements", "r²SCAN": 0.44, "HSE06": 0.48, "PBEsol": 0.36}], "agreement": {"margin": 0.1, "all methods": {"on_each_member's_sign": {"agree": 1, "disagree": 0, "too_close_to_tell": 1}, "on_each_pair's_order": {"agree": 1, "disagree": 0}}, "HSE06 against r²SCAN": {"on_each_member's_sign": {"agree": 1, "disagree": 0, "too_close_to_tell": 1}, "on_each_pair's_order": {"agree": 1, "disagree": 0}, "mean_difference": 0.05, "mean_absolute_difference_as_percent_of_the_mean_size": 18.9, "mean_absolute_difference_in_changes_between_members_as_percent_of_their_mean_size": 5.7}, "PBEsol against r²SCAN": {"on_each_member's_sign": {"agree": 1, "disagree": 0, "too_close_to_tell": 1}, "on_each_pair's_order": {"agree": 1, "disagree": 0}, "mean_difference": -0.08, "mean_absolute_difference_as_percent_of_the_mean_size": 30.2, "mean_absolute_difference_in_changes_between_members_as_percent_of_their_mean_size": 0.0}}}, {"quantity": "shift from free pyridine's C bonded to H and 2 C, in eV", "methods_and_checks": ["Plane-wave PAW DFT in VASP 6.6.1, as the difference of total energies with and without a core hole, corrected on a surface for the hole's periodic images. Each functional takes the same structure, which r²SCAN+rVV10 in our DFT code relaxed, mostly from a learned potential's proposal. Each element's binding energies are tied to one measured line, so the functionals' agreement on their size shows little, and it's their changes between members that test them. The runs have a frozen core, and on our test molecules r²SCAN's 2p shifts of Al, Si, P and S were on average 6 to 7% larger than all-electron PySCF's, by up to 0.6 eV, and some metals' were off by as large a share or more. A small shift whose initial- and final-state parts nearly cancel can be off by a larger one. A member with unlike atoms of an element gives the sort that its note names. Unless the quantity names an element, that atom can be of another element from one member to the next, as the one that binds comes first. Outside metals each face has its own zero, its vacuum level, so a change of binding energy between faces includes that of their potentials, and spectra wouldn't show it as it stands. Members can differ in their site and coverage, and their own records have the known errors."], "members": [{"member": "bare monoclinic HfO₂(-111)", "note": "1s of C in pyridine, bonded to H and 2 C; counted from free pyridine's C bonded to H and 2 C (the one at 290.70 eV in r²SCAN, 1.39 and 1.39 Å from its heavy neighbours); its sort is unchecked against measurements. Of its like atoms that share a line, only the one with the hole gives the shift. They differ in the gas, so a step to another member can include a change of atom.", "r²SCAN": 0.2, "HSE06": 0.23, "PBEsol": 0.12}, {"member": "bare monoclinic HfO₂(001)", "note": "1s of C in pyridine, bonded to H and 2 C; counted from free pyridine's C bonded to H and 2 C (the one at 290.70 eV in r²SCAN, 1.39 and 1.39 Å from its heavy neighbours); its sort is unchecked against measurements. Of its like atoms that share a line, only the one with the hole gives the shift. They differ in the gas, so a step to another member can include a change of atom.", "r²SCAN": 0.44, "HSE06": 0.46, "PBEsol": 0.37}], "agreement": {"margin": 0.1, "all methods": {"on_each_member's_sign": {"agree": 2, "disagree": 0}, "on_each_pair's_order": {"agree": 1, "disagree": 0}}, "HSE06 against r²SCAN": {"on_each_member's_sign": {"agree": 2, "disagree": 0}, "on_each_pair's_order": {"agree": 1, "disagree": 0}, "mean_difference": 0.025, "mean_absolute_difference_as_percent_of_the_mean_size": 7.8, "mean_absolute_difference_in_changes_between_members_as_percent_of_their_mean_size": 4.2}, "PBEsol against r²SCAN": {"on_each_member's_sign": {"agree": 2, "disagree": 0}, "on_each_pair's_order": {"agree": 1, "disagree": 0}, "mean_difference": -0.075, "mean_absolute_difference_as_percent_of_the_mean_size": 23.4, "mean_absolute_difference_in_changes_between_members_as_percent_of_their_mean_size": 4.2}}}, {"quantity": "shift from the substrate's own line, of a surface atom that the species has changed, in eV", "methods_and_checks": ["Plane-wave PAW DFT in VASP 6.6.1, as the difference of total energies with and without a core hole, corrected on a surface for the hole's periodic images. Each functional takes the same structure, which r²SCAN+rVV10 in our DFT code relaxed, mostly from a learned potential's proposal. Each element's binding energies are tied to one measured line, so the functionals' agreement on their size shows little, and it's their changes between members that test them. The runs have a frozen core, and on our test molecules r²SCAN's 2p shifts of Al, Si, P and S were on average 6 to 7% larger than all-electron PySCF's, by up to 0.6 eV, and some metals' were off by as large a share or more. A small shift whose initial- and final-state parts nearly cancel can be off by a larger one. A member with unlike atoms of an element gives the sort that its note names. Unless the quantity names an element, that atom can be of another element from one member to the next, as the one that binds comes first. Outside metals each face has its own zero, its vacuum level, so a change of binding energy between faces includes that of their potentials, and spectra wouldn't show it as it stands. Members can differ in their site and coverage, and their own records have the known errors."], "members": [{"member": "bare monoclinic HfO₂(-111)", "note": "4f7/2 of surface Hf bonded to 6 O, and to N of the species; its sort is unchecked against measurements", "r²SCAN": 0.03, "HSE06": 0.05, "PBEsol": 0.02}, {"member": "bare monoclinic HfO₂(001)", "note": "4f7/2 of surface Hf bonded to 4 O, and to N of the species; its sort is unchecked against measurements", "r²SCAN": 0.07, "HSE06": 0.08, "PBEsol": 0.1}], "agreement": {"margin": 0.1, "all methods": {"on_each_member's_sign": {"agree": 0, "disagree": 0, "too_close_to_tell": 2}, "on_each_pair's_order": {"agree": 0, "disagree": 0, "too_close_to_tell": 1}}, "HSE06 against r²SCAN": {"on_each_member's_sign": {"agree": 0, "disagree": 0, "too_close_to_tell": 2}, "on_each_pair's_order": {"agree": 0, "disagree": 0, "too_close_to_tell": 1}, "mean_difference": 0.015, "mean_absolute_difference_as_percent_of_the_mean_size": null, "mean_absolute_difference_in_changes_between_members_as_percent_of_their_mean_size": null}, "PBEsol against r²SCAN": {"on_each_member's_sign": {"agree": 0, "disagree": 0, "too_close_to_tell": 2}, "on_each_pair's_order": {"agree": 0, "disagree": 0, "too_close_to_tell": 1}, "mean_difference": 0.01, "mean_absolute_difference_as_percent_of_the_mean_size": null, "mean_absolute_difference_in_changes_between_members_as_percent_of_their_mean_size": null}}}]}